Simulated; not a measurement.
{"material": "amorphous B₀.₈Y₀.₂O₁.₅ on GaN", "family": "amorphous insulators on GaN and silicon carbide", "design": {"channel": "GaN", "host": "B", "guest": "Y", "share": 0.2, "nitrogen": 0}, "what": "one cell of amorphous B₀.₈Y₀.₂O₁.₅", "formula": "Y10B40O75", "method": "Quenched from the melt with the learned potential PET-MAD, which also gave the vibrations, and relaxed with its cell in r²SCAN (our DFT code). The gap with vibrations is from one snapshot, so its difference from the gap at rest is noisy. A gap is at Γ. It passes over one filled level for every 20 anions, and up to as many empty ones that are spread over fewer than ten atoms. The optical permittivity is from r²SCAN in VASP.", "check_against_measurements": {"summary": "Barriers for holes were compared with 18 photoemission values from three groups, mostly of simple oxides on GaN. A change of insulator within one group's values was 0.63 eV off, against 1.03 eV for predicting no change, but among the metal oxides alone it was hardly better than predicting no change. Barriers for electrons failed the same check (1.6 eV off, no better than no change), and oxynitrides, the interface's own dipole and the other properties are unchecked.", "properties": {"barrier for holes": {"bar": "missed, with an error in a change of 0.63 eV, where 0.5 was allowed and predicting no change gives 1.03", "least_change_taken_as_resolved": "0.65 eV"}}, "failed": {"barrier for electrons": "an error in a change of 1.63 eV, against a bar of 0.50 and 1.60 for predicting no change"}}, "known_limit": "Against 12 measured cases on GaN and SiC, ten of this method's conduction edges were within about 0.8 eV, as often high as low. MgO's was about 3 eV too low, and that of an oxide of Al and Ti 1.5 eV too high. So a change in the barrier for electrons between insulators was no better than predicting none.", "caveats": ["By our own rule, a cell is partly crystallised if its cations' strongest Bragg peak is over half a perfect crystal's. Glassy ones have 0.15 to 0.4 of it, and some lie between.", "The hybrid's gaps of these glasses can miss those of real films by about 2 eV either way. Silica's is 9.9 eV against a measured 8.9 (Afanas'ev and Stesmans, 2000), and MgO's barriers on GaN are 2.3 eV for holes and 0.1 for electrons, against a measured 1.2 and 2.8 (Supardan and colleagues, 2019)."], "quench_ps": 13.8, "partly_crystallised": false, "density_g_cm3": 2.55, "optical_permittivity_zz": 2.419, "gap_ev": {"r2scan": 5.493, "hse06": 6.624, "dielectric_dependent_pbe0": 8.986, "dielectric_dependent_pbe0_with_vibrations": 8.53}, "cations": {"B": {"anions_around": 3.05, "median_bond_angstrom": 1.373}, "Y": {"anions_around": 6.8, "median_bond_angstrom": 2.333}}, "largest_force_left_ev_angstrom": 0.035, "structure_from_learned_potential": {"lattice_angstrom": [[11.908, 0.0, 0.0], [0.0, 11.908, 0.0], [0.0, 0.0, 11.908]], "sites_fractional": [["O", 0.8507, 0.503, 0.8621], ["O", 0.7564, 0.4094, 0.1873], ["O", 0.4585, 0.0295, 0.4121], ["O", 0.2137, 0.515, 0.6661], ["B", 0.4564, 0.9473, 0.4899], ["O", 0.6647, 0.2541, 0.096], ["B", 0.3134, 0.5762, 0.0622], ["O", 0.139, 0.2481, 0.0401], ["B", 0.6708, 0.342, 0.1769], ["O", 0.1365, 0.2272, 0.4706], ["O", 0.3725, 0.8816, 0.5255], ["O", 0.1924, 0.935, 0.119], ["B", 0.9689, 0.4009, 0.4413], ["O", 0.4512, 0.4858, 0.4483], ["B", 0.0548, 0.7053, 0.6744], ["O", 0.7872, 0.2573, 0.6442], ["B", 0.8614, 0.7077, 0.0405], ["B", 0.6108, 0.6432, 0.8169], ["B", 0.5431, 0.2157, 0.5889], ["B", 0.9629, 0.8673, 0.9574], ["Y", 0.2798, 0.7622, 0.1891], ["Y", 0.1246, 0.9685, 0.3378], ["B", 0.3233, 0.2049, 0.9041], ["B", 0.0408, 0.0372, 0.8814], ["O", 0.1249, 0.0397, 0.8001], ["B", 0.3645, 0.4206, 0.9006], ["Y", 0.7989, 0.1757, 0.4547], ["O", 0.7677, 0.8403, 0.7362], ["B", 0.0102, 0.3371, 0.8241], ["O", 0.1613, 0.1329, 0.6415], ["O", 0.3877, 0.4491, 0.7901], ["B", 0.2695, 0.8747, 0.4725], ["O", 0.5592, 0.9284, 0.5458], ["O", 0.6963, 0.9811, 0.9783], ["Y", 0.8411, 0.6735, 0.7778], ["O", 0.2613, 0.1963, 0.8011], ["B", 0.9727, 0.1614, 0.1956], ["B", 0.1563, 0.2296, 0.581], ["O", 0.5579, 0.6536, 0.4907], ["O", 0.9641, 0.2699, 0.7434], ["O", 0.1679, 0.7114, 0.6875], ["O", 0.6505, 0.1949, 0.3527], ["B", 0.1587, 0.3333, 0.4156], ["B", 0.2413, 0.6249, 0.7046], ["O", 0.815, 0.8185, 0.4439], ["O", 0.4687, 0.5379, 0.6347], ["O", 0.3355, 0.1174, 0.971], ["O", 0.9861, 0.3202, 0.9343], ["O", 0.9483, 0.2282, 0.105], ["O", 0.8841, 0.1397, 0.2737], ["O", 0.0852, 0.4203, 0.1305], ["B", 0.6949, 0.9777, 0.0947], ["Y", 0.0319, 0.9659, 0.619], ["O", 0.8864, 0.3266, 0.4391], ["O", 0.5101, 0.5997, 0.8343], ["O", 0.0, 0.896, 0.0599], ["O", 0.1786, 0.9297, 0.519], ["O", 0.7608, 0.3628, 0.963], ["O", 0.4486, 0.1995, 0.3074], ["Y", 0.3686, 0.3897, 0.5864], ["O", 0.2576, 0.8302, 0.3696], ["B", 0.7141, 0.2606, 0.9947], ["B", 0.3962, 0.0995, 0.3455], ["Y", 0.2489, 0.1207, 0.1279], ["O", 0.7581, 0.7505, 0.0732], ["B", 0.1601, 0.339, 0.1194], ["O", 0.7359, 0.0354, 0.7904], ["O", 0.828, 0.6177, 0.5859], ["B", 0.4303, 0.5633, 0.7537], ["O", 0.2547, 0.6683, 0.0367], ["O", 0.568, 0.3399, 0.2432], ["O", 0.562, 0.7729, 0.0383], ["O", 0.2571, 0.3149, 0.1779], ["O", 0.1792, 0.332, 0.6323], ["O", 0.3671, 0.3079, 0.927], ["O", 0.0022, 0.6001, 0.6731], ["Y", 0.3814, 0.4164, 0.2759], ["O", 0.7835, 0.9921, 0.3511], ["B", 0.8563, 0.9151, 0.4133], ["B", 0.699, 0.32, 0.6868], ["B", 0.0891, 0.8844, 0.1325], ["B", 0.7767, 0.4199, 0.8619], ["O", 0.911, 0.6193, 0.08], ["O", 0.9081, 0.7664, 0.9416], ["O", 0.4324, 0.8469, 0.1701], ["B", 0.9279, 0.569, 0.5829], ["B", 0.1522, 0.4245, 0.6993], ["O", 0.0145, 0.1181, 0.9517], ["B", 0.6641, 0.7345, 0.0085], ["O", 0.5967, 0.31, 0.6346], ["O", 0.3414, 0.6453, 0.7458], ["B", 0.5314, 0.8502, 0.121], ["O", 0.7849, 0.0259, 0.1481], ["O", 0.0765, 0.8266, 0.2293], ["O", 0.6157, 0.1257, 0.5664], ["B", 0.8934, 0.2148, 0.6725], ["B", 0.1882, 0.1266, 0.7553], ["O", 0.6648, 0.6506, 0.7185], ["B", 0.5606, 0.2374, 0.3047], ["O", 0.7362, 0.9778, 0.6029], ["O", 0.0879, 0.417, 0.7924], ["Y", 0.6926, 0.7468, 0.5575], ["O", 0.4345, 0.2198, 0.5703], ["O", 0.2652, 0.3701, 0.4164], ["Y", 0.9099, 0.4405, 0.0813], ["O", 0.6803, 0.6763, 0.909], ["B", 0.0247, 0.2262, 0.006], ["O", 0.7215, 0.175, 0.9195], ["O", 0.2917, 0.0764, 0.3091], ["O", 0.9237, 0.1235, 0.6142], ["B", 0.6315, 0.0134, 0.571], ["O", 0.6094, 0.9325, 0.1517], ["O", 0.9727, 0.4928, 0.5121], ["B", 0.7186, 0.0616, 0.9011], ["B", 0.7488, 0.9468, 0.7184], ["O", 0.9894, 0.7966, 0.6745], ["O", 0.0679, 0.39, 0.3784], ["O", 0.071, 0.1102, 0.2161], ["B", 0.8133, 0.0488, 0.2549], ["O", 0.3477, 0.5647, 0.1758], ["O", 0.9608, 0.9603, 0.4415], ["O", 0.3444, 0.4925, 0.9863], ["O", 0.7084, 0.3907, 0.7734], ["O", 0.978, 0.9394, 0.8687], ["B", 0.4964, 0.566, 0.521]]}, "structure_after_r2scan": {"lattice_angstrom": [[12.33, -0.138, 0.291], [-0.138, 11.291, -0.334], [0.291, -0.334, 11.811]], "sites_fractional": [["O", 0.8544, 0.5214, 0.8534], ["O", 0.7738, 0.4013, 0.2095], ["O", 0.4343, 0.0189, 0.4132], ["O", 0.2312, 0.5024, 0.6762], ["B", 0.4091, 0.9524, 0.5036], ["O", 0.6863, 0.2479, 0.0947], ["B", 0.3431, 0.5526, 0.0635], ["O", 0.1464, 0.2708, 0.0493], ["B", 0.6889, 0.3335, 0.1878], ["O", 0.1487, 0.2126, 0.467], ["O", 0.3168, 0.8899, 0.5276], ["O", 0.1867, 0.9238, 0.1499], ["B", 0.9871, 0.3957, 0.4303], ["O", 0.4645, 0.482, 0.4467], ["B", 0.0682, 0.688, 0.6693], ["O", 0.7886, 0.2823, 0.6376], ["B", 0.8435, 0.7081, 0.064], ["B", 0.6131, 0.6787, 0.8144], ["B", 0.5491, 0.2145, 0.5997], ["B", 0.9533, 0.8733, 0.9726], ["Y", 0.2991, 0.7643, 0.1779], ["Y", 0.1195, 0.9915, 0.3399], ["B", 0.3064, 0.1861, 0.8784], ["B", 0.0214, 0.0387, 0.8796], ["O", 0.0789, 0.0076, 0.7784], ["B", 0.3696, 0.4112, 0.8809], ["Y", 0.8126, 0.1662, 0.4492], ["O", 0.8192, 0.8797, 0.7062], ["B", 0.0018, 0.347, 0.8276], ["O", 0.1477, 0.1006, 0.6268], ["O", 0.4094, 0.4652, 0.7858], ["B", 0.2281, 0.8574, 0.4642], ["O", 0.4898, 0.9443, 0.5793], ["O", 0.6869, 0.9855, 0.9713], ["Y", 0.8407, 0.6982, 0.7868], ["O", 0.2491, 0.1182, 0.7953], ["B", 0.977, 0.1646, 0.1915], ["B", 0.1609, 0.2062, 0.5791], ["O", 0.5819, 0.6529, 0.4757], ["O", 0.9354, 0.2735, 0.7657], ["O", 0.1704, 0.7017, 0.707], ["O", 0.6557, 0.1824, 0.3635], ["B", 0.1788, 0.3295, 0.4305], ["B", 0.2502, 0.6236, 0.7122], ["O", 0.8653, 0.8292, 0.4657], ["O", 0.4844, 0.5563, 0.6303], ["O", 0.3385, 0.1375, 0.9699], ["O", 0.0025, 0.3424, 0.9429], ["O", 0.9564, 0.231, 0.1011], ["O", 0.885, 0.1236, 0.2563], ["O", 0.0847, 0.4346, 0.1698], ["B", 0.6982, 0.9809, 0.0859], ["Y", 0.9789, 0.9347, 0.6112], ["O", 0.9326, 0.2928, 0.4206], ["O", 0.5121, 0.6405, 0.8285], ["O", 0.0482, 0.8738, 0.0246], ["O", 0.1261, 0.8866, 0.5062], ["O", 0.7781, 0.3759, 0.9691], ["O", 0.4611, 0.1943, 0.3117], ["Y", 0.3823, 0.3902, 0.594], ["O", 0.2384, 0.8215, 0.3529], ["B", 0.7323, 0.2654, 0.9912], ["B", 0.3929, 0.0968, 0.3435], ["Y", 0.2474, 0.1284, 0.1258], ["O", 0.7348, 0.7233, 0.0961], ["B", 0.1608, 0.3548, 0.143], ["O", 0.6893, 0.0249, 0.7796], ["O", 0.8487, 0.6201, 0.6031], ["B", 0.4406, 0.5868, 0.7502], ["O", 0.2836, 0.6419, 0.033], ["O", 0.5872, 0.3309, 0.2515], ["O", 0.5553, 0.7753, 0.0565], ["O", 0.2545, 0.3271, 0.1957], ["O", 0.1903, 0.307, 0.6438], ["O", 0.3259, 0.3008, 0.8483], ["O", 0.0416, 0.595, 0.5943], ["Y", 0.3981, 0.4072, 0.2827], ["O", 0.7984, 0.9522, 0.3249], ["B", 0.876, 0.9235, 0.4028], ["B", 0.6981, 0.3353, 0.6919], ["B", 0.0775, 0.8935, 0.1352], ["B", 0.7823, 0.4342, 0.8668], ["O", 0.9076, 0.6332, 0.1049], ["O", 0.8783, 0.7816, 0.9719], ["O", 0.4267, 0.8905, 0.1649], ["B", 0.9396, 0.5734, 0.5513], ["B", 0.1585, 0.413, 0.6994], ["O", 0.0529, 0.1362, 0.937], ["B", 0.6537, 0.7323, 0.0229], ["O", 0.6004, 0.3192, 0.6418], ["O", 0.3474, 0.6592, 0.7436], ["B", 0.5281, 0.8752, 0.1261], ["O", 0.7999, 0.9946, 0.1255], ["O", 0.0085, 0.8925, 0.226], ["O", 0.6157, 0.1162, 0.5834], ["B", 0.8752, 0.2217, 0.6818], ["B", 0.1653, 0.0789, 0.7392], ["O", 0.6724, 0.6967, 0.7176], ["B", 0.5733, 0.2269, 0.314], ["O", 0.6747, 0.9271, 0.6005], ["O", 0.074, 0.4237, 0.7744], ["Y", 0.7222, 0.7304, 0.5408], ["O", 0.4446, 0.2146, 0.5815], ["O", 0.2843, 0.3615, 0.4306], ["Y", 0.9214, 0.4467, 0.1087], ["O", 0.6774, 0.697, 0.9107], ["B", 0.0405, 0.2425, 0.0073], ["O", 0.7351, 0.1799, 0.9047], ["O", 0.2927, 0.089, 0.3029], ["O", 0.8927, 0.1156, 0.6299], ["B", 0.5865, 0.9995, 0.5856], ["O", 0.6105, 0.9564, 0.1538], ["O", 0.9299, 0.498, 0.4581], ["B", 0.7064, 0.0624, 0.8896], ["B", 0.7317, 0.9454, 0.701], ["O", 0.9957, 0.7693, 0.7093], ["O", 0.0992, 0.4066, 0.4171], ["O", 0.0761, 0.1329, 0.2179], ["B", 0.8296, 0.0182, 0.2336], ["O", 0.3768, 0.5564, 0.1758], ["O", 0.9496, 0.0124, 0.4342], ["O", 0.3713, 0.4531, 0.991], ["O", 0.7034, 0.4001, 0.7907], ["O", 0.9347, 0.9648, 0.9056], ["B", 0.5132, 0.5702, 0.5146]]}, "run_times": ["r²SCAN and HSE06 on the channel's crystal in our DFT code (4 atoms): 11 s on 16 vCPUs (Intel Xeon).", "melt, quench and vibrations of the glass with PET-MAD, 6 runs (125 atoms): 1,165 to 4,901 s each on 4 vCPUs (AMD EPYC, Intel Xeon).", "r²SCAN relaxation of the glass in our DFT code, 6 runs (125 atoms): 415 to 744 s each on 16 vCPUs (AMD EPYC, Intel Xeon).", "levels of the glass in our DFT code, once with HSE06 and twice with dielectric-dependent PBE0, 6 runs (125 atoms): 225 to 675 s each on 16 vCPUs (AMD EPYC, Intel Xeon).", "melt and quench of the insulator on the channel with PET-MAD, 10 runs (302 atoms): 1,506 to 2,390 s each on 16 vCPUs (AMD EPYC).", "r²SCAN relaxation of the stack in our DFT code, 10 runs (392 atoms): 441 to 1,393 s each on 16 vCPUs (AMD EPYC, Intel Xeon)."]}